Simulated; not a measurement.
{"formula": "Bi2MoO6", "space_group": "Cmce", "property": "Seebeck coefficient against doping and temperature", "of": {"carriers": "holes"}, "method": {"name": "Boltzmann equation at a constant relaxation time, on r²SCAN's bands with spin–orbit coupling", "program": "The DFT code and BoltzTraP2 26.3.1", "known_error": "In our tests on 18 doped crystals with gaps under 1 eV in r²SCAN, it missed 76 measured coefficients by 24 μV/K in the median, and nine in ten by under 100. Our checks add no k-points between the lines that a note describes, so a value can occasionally be off by several times what they show, above all where many bands cross near an edge, as in a supercell."}, "notes": ["The undoped values hang on the gap, and the coefficient above all on the assumption that electrons and holes have the same relaxation time. At 300 K they hold only for a perfect crystal, since a real one's defects can outnumber so few carriers.", "Each mass is that of one parabolic band with as many holes and the same conductivity or Seebeck coefficient. Those are of the holes alone, and count the undoped crystal's own among them.", "The values without an axis are for grains of all orientations side by side.", "While one sign of carrier conducts, the coefficient depends on how the relaxation time changes with energy, and not on its length. The second set of values has scattering in proportion to the density of states, which in doped crystals missed measurements by more, nearly always falling short, and sometimes had the wrong sign.", "Doping only moves the Fermi level in the static crystal's bands, which is crude at 10²¹ per cm³. Phonon drag and polarons are left out, and whether the crystal can be so doped or so heated isn't calculated.", "The remaining notes are on the crystal's structure and ground state.", "A real form can lie above another if it is made at high pressure or temperature. DFT can also misrank two forms, as r²SCAN puts rutile above anatase, and hcp Co above bcc."], "caution": "Some of these results are doubtful; see the notes after them.", "structure": {"cell": {"a": 5.374, "b": 16.632, "c": 5.387}, "sites": [["Bi", "8f", 0, 0.1726, 0.4769], ["Mo", "4a", 0, 0, 0], ["O", "8e", 0.25, 0.2499, 0.25], ["O", "8e", 0.25, 0.4813, 0.25], ["O", "8f", 0, 0.1099, 0.0766]], "relaxed_in": "r²SCAN", "starting_structure": "a calculated one from the Materials Project"}, "values": {"net_doping_per_cm3": [1e+18, 1e+19, 1e+20, 1e+21], "seebeck_coefficient_microvolt_per_K": {"300 K": [742, 544, 347, 158], "600 K": [-259, 257, 411, 221], "900 K": [-202, -173, 230, 251]}, "seebeck_coefficient_with_scattering_by_density_of_states_microvolt_per_K": {"300 K": [674, 503, 307, 129], "600 K": [-441, -476, 238, 203], "900 K": [-293, -309, -356, 153]}, "seebeck_coefficient_by_axis_microvolt_per_K": {"a": {"300 K": [755, 558, 362, 177], "600 K": [-329, 132, 426, 240], "900 K": [-233, -216, 165, 263]}, "b": {"300 K": [732, 534, 336, 143], "600 K": [639, 579, 391, 192], "900 K": [518, 510, 413, 218]}, "c": {"300 K": [739, 542, 344, 154], "600 K": [-283, 221, 412, 224], "900 K": [-215, -190, 213, 258]}}, "conductivity_over_relaxation_time_1e18_per_ohm_m_s": {"300 K": [0.013, 0.13, 1.3, 12], "600 K": [0.19, 0.16, 1.0, 9.6], "900 K": [1.5, 1.3, 1.2, 8.4]}, "conductivity_over_relaxation_time_by_axis_1e18_per_ohm_m_s": {"a": {"300 K": [0.012, 0.12, 1.2, 11], "600 K": [0.3, 0.19, 1.1, 10], "900 K": [2.5, 2.2, 1.5, 9.7]}, "b": {"300 K": [0.013, 0.13, 1.3, 11], "600 K": [0.029, 0.094, 0.87, 8.0], "900 K": [0.14, 0.18, 0.68, 6.0]}, "c": {"300 K": [0.014, 0.14, 1.4, 13], "600 K": [0.23, 0.18, 1.1, 11], "900 K": [1.9, 1.7, 1.4, 9.5]}}, "undoped_seebeck_coefficient_microvolt_per_K": {"300 K": -570, "600 K": -299, "900 K": -205}, "undoped_seebeck_coefficient_with_scattering_by_density_of_states_microvolt_per_K": {"300 K": -823, "600 K": -427, "900 K": -291}, "undoped_seebeck_coefficient_by_axis_microvolt_per_K": {"a": {"300 K": -702, "600 K": -352, "900 K": -235}, "b": {"300 K": 931, "600 K": 635, "900 K": 518}, "c": {"300 K": -602, "600 K": -318, "900 K": -217}}, "undoped_conductivity_over_relaxation_time_1e18_per_ohm_m_s": {"300 K": 0.00079, "600 K": 0.21, "900 K": 1.6}, "undoped_conductivity_over_relaxation_time_by_axis_1e18_per_ohm_m_s": {"a": {"300 K": 0.0013, "600 K": 0.35, "900 K": 2.6}, "b": {"300 K": 0.00013, "600 K": 0.025, "900 K": 0.14}, "c": {"300 K": 0.00098, "600 K": 0.27, "900 K": 2.0}}, "undoped_carriers_of_each_sign_per_cm3": {"300 K": 9000000000000000.0, "600 K": 2.6e+18, "900 K": 2e+19}, "fermi_level_below_the_valence_band_top_eV": {"300 K": [-0.16, -0.1, -0.04, 0.03], "600 K": [-0.32, -0.26, -0.14, -0.01], "900 K": [-0.38, -0.36, -0.25, -0.07]}, "conductivity_mass_in_electron_masses": {"300 K": [2.2, 2.2, 2.2, 2.4], "600 K": [2.8, 2.8, 2.8, 2.9], "900 K": [3.2, 3.2, 3.2, 3.4]}, "seebeck_mass_in_electron_masses": {"300 K": [6.9, 6.9, 6.8, 6.6], "600 K": [5.9, 5.9, 5.9, 5.7], "900 K": [5.2, 5.2, 5.2, 5.0]}, "highest_power_factor_over_relaxation_time_1e10_W_per_m_K2_s": {"300 K": 29, "600 K": 47, "900 K": 53}, "doping_at_that_power_factor_per_cm3": {"300 K": 9e+20, "600 K": 1e+21, "900 K": 1e+21}, "seebeck_coefficient_at_that_power_factor_microvolt_per_K": {"300 K": 170, "600 K": 221, "900 K": 251}, "gap_of_these_bands_eV": 0.48}, "ground_state": {"method": "r²SCAN", "program": "dft", "energy_above_hull_meV_per_atom": 59, "magnetic_order": "none"}, "notes_on_the_results": {"notes": ["The undoped crystal's own electrons and holes change the coefficient by 10 μV/K or more up to 10¹⁹ per cm³ at 600 K and up to 10²⁰ at 900 K, and the second set's often at heavier doping and lower temperature too. Those values, of which some even have their sign reversed, hang on the gap, and on giving electrons and holes the same relaxation time. r²SCAN usually makes a gap too narrow.", "The bands have a gap of 0.48 eV, against a gap of 0.45 eV without spin–orbit coupling.", "Within 0.3 eV of their top, the valence bands have maxima at a point near k = (0.5, 0, 0.38) (4 valleys), at a point near k = (0.28, 1, 0.19) (2 valleys, 0.01 eV lower), at Γ (one valley, 0.13 eV lower), at the zone-boundary point k = (0.5, 0.5, 0.5) (2 valleys, 0.13 eV lower) and further off at other points. Here k is in the reciprocal axes of the conventional cell. Valleys with a barrier of under 15 meV between them count as one. Where two bands cross, the interpolation can make the crossing look like a valley.", "The sums count the calculated bands' states within 1.2 eV of the band edges, with BoltzTraP2's limit on the Fermi function's argument (fd._FD_XMAX) set to 60. For the second set, our script finds the mean squared velocity at each energy in bins of 0.005 meV, on up to eight randomly shifted k-meshes.", "BoltzTraP2 interpolated the bands from 780 k-points that symmetry leaves distinct, and misses further points near the edges by about 1 meV. The crystal's lattice planes lie up to 8.3 Å apart, so each k-point near a band edge was put on a line of 16 across the zone, at right angles to those planes. As a check, the sums were repeated with lines of half as many, and with a Fourier series that is smoother from one line to the next, each time with other random shifts. That changes the given tables of Seebeck coefficients and conductivities by 1% or less, with a coefficient's size taken as at least 86 μV/K and at most 500.", "The highest power factor is sought among the dopings of 10¹⁷ to 10²¹ per cm³ that give the coefficient the carriers' own sign, and leave the Fermi level within 0.5 eV of the gap. At 600 and 900 K it is still rising at one of those limits.", "The remaining notes are on the crystal's structure and ground state.", "The crystal lies 59 meV per atom above another structure of this formula, a measured one (COD 9011351) in space group Pca2_1.", "In r²SCAN, a gap as narrow as this crystal's is often half the real one, or less."]}, "run_times": {"this_property": ["r²SCAN+SOC single point with band energies, 5 runs (18 atoms, 72 k-points): from 24 s (bands at 42 k-points) to 3.1 min (bands at 219 k-points) on 16 vCPUs, summing to 8.0 min.", "BoltzTraP2, band interpolation and Boltzmann transport, 3 runs (18 atoms, 13 bands): from 22 s (517 irreducible k-points) to 26 s (780 irreducible k-points) on 4 vCPUs (AMD EPYC), summing to 72 s.", "BoltzTraP2, band interpolation and search for valleys (18 atoms, 13 bands, 348 irreducible k-points): 4 s on 4 vCPUs (AMD EPYC).", "Together these used 2.2 vCPU-hours."]}}